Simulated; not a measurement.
{"formula": "ZnSe", "space_group": "F-43m", "property": "a calculation that gave no result", "of": {"calculation": "a search for hops corrected by DFT", "settings": {"ion": "Se", "by": "vacancy", "directions": 1}}, "method": {"name": "a search for hops corrected by DFT, for the crystal as relaxed in r²SCAN", "program": "UPET 0.3.1, and the DFT code"}, "notes": ["The remaining notes are on the crystal's structure and ground state.", "The gap in r²SCAN is typically 20 to 30% too narrow, by our tests."], "structure": {"cell": {"a": 5.666}, "sites": [["Zn", "4a", 0, 0, 0], ["Se", "4c", 0.25, 0.25, 0.25]], "relaxed_in": "r²SCAN", "starting_structure": "a measured one from the Crystallography Open Database"}, "ground_state": {"method": "r²SCAN", "program": "dft", "energy_above_hull_meV_per_atom": 0, "magnetic_order": "none"}, "notes_on_the_results": {"notes": ["No barrier is given for Se by vacancies, since DFT moves the vacancy's atoms so far from the learned potential's places that it may be another one. The search ran in the learned potential PET-MAD, in a supercell of 54 atoms that repeats every 12.0 Å, with the crystal's lattice held. The vacancy is made by removing Se²⁻, against a uniform background charge. Energies are counted from the vacancy's lowest form, and the potential's values, in the same supercell, are in brackets. Those come from structures that the potential relaxed and DFT didn't. The hop calculated in r²SCAN is one of 4.01 Å along ⟨110⟩, with its saddle at 1.86 eV (1.77). The potential's own energies, on structures that it relaxed and DFT didn't, give 1.77 eV in this supercell. Taken as they stand, DFT's give a path in all three directions at 1.86 eV. That figure fails a check, so it may be far off, and doesn't count as a value. The potential's own figures are also in doubt, since the top of a hop that may decide the barrier changes from 1.77 to 1.11 eV between supercells of 54 and 324 atoms. So large a fall of the potential's barrier probably isn't an effect of the cell's size. In 16 of 18 such falls that we tested, the saddle had slid off as it was relaxed again in the larger cell. Within one search, any second potential only recalculates the energies, with no atom moved, and its figures aren't given here."]}, "run_times": {"this_calculation": ["The learned potential PET-MAD, relaxations and nudged elastic bands for a vacancy's hops (53 atoms, at least 1 path, minima and saddles relaxed again with 323 atoms): 3.6 min on 16 vCPUs (AMD EPYC).", "The learned potential PET-MAD, finite-difference Hessian to precondition DFT's steps, 2 runs (53 atoms): 39 to 44 s each on 4 vCPUs (Intel Xeon).", "r²SCAN single point, 13 runs (53 atoms, 1 k-point, charged cell): 61 s to 2.1 min each on 4 vCPUs, summing to 20 min.", "Together these used 2.4 vCPU-hours."]}}